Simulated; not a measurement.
{"formula": "C4H5ErN2O7S", "space_group": "P2_1/c", "property": "refractive index and optical absorption", "method": {"name": "r²SCAN+rVV10 by independent particles, moved to HSE06's gap, without excitons, local fields, phonons or spin–orbit coupling", "program": "our DFT code", "known_error": "We have no test with 4f electrons held in the core, and in our tests on 54 other crystals with direct gaps over 1.2 eV, it missed the refractive index measured below the gap by 3% on average."}, "notes": ["Local fields would lower the index and the absorption most for light polarised perpendicular to its layers. In our tests on four layered semiconductors, that index less the one within the layers was 0.2 to 0.6 too high, so a large birefringence may be half the real one, and a small one many times too small or of the wrong sign. The 4f electrons of Er are held in the core, so every transition from or to them is missing, and the real crystal can absorb light below these onsets.", "The remaining notes are on the crystal's structure and ground state.", "Er is calculated as trivalent, with its 4f electrons held in the core, so their moment and levels are left out. Its PAW file is pslibrary's, regenerated with an added f projector that was set by agreement with VASP.", "The gap in r²SCAN+rVV10 is usually too narrow, but the 4f levels that are left out, above all Pr's and Tb's, can really lie inside a wide gap, and make the real one narrower still."], "values": {"refractive_index_at_long_wavelengths": 1.72, "electronic_permittivity": 2.95, "refractive_index_at_589_nm": 1.75, "refractive_index_at_589_nm_by_polarisation": {"along b": 1.61, "at 32° from c": 1.79, "at 50° from a": 1.83}, "birefringence_at_long_wavelengths": 0.193, "birefringence_at_589_nm": 0.216, "abbe_number": 37, "onset_of_direct_absorption_at_1_per_μm_eV": 4.9, "onset_above_band_gap_eV": 0.1, "onset_of_direct_absorption_at_10_per_μm_eV": 4.95, "direct_absorption_at_589_nm_per_μm": 0, "efficiency_of_an_ideal_solar_cell_0.5_μm_thick_by_direct_absorption_percent": 0.0}, "structure": {"cell": {"a": 11.023, "b": 6.361, "c": 11.926, "beta": 107.62}, "sites": [["Er", "4e", 0.1593, 0.1363, 0.1053], ["C", "4e", 0.2728, 0.2241, 0.8905], ["C", "4e", 0.3878, 0.2344, 0.9917], ["C", "4e", 0.4869, 0.2292, 0.1774], ["C", "4e", 0.4855, 0.7382, 0.9969], ["O", "4e", 0.043, 0.0234, 0.2235], ["O", "4e", 0.0494, 0.679, 0.5096], ["O", "4e", 0.1329, 0.012, 0.6004], ["O", "4e", 0.174, 0.1564, 0.9133], ["O", "4e", 0.1997, 0.6238, 0.9387], ["O", "4e", 0.2613, 0.6946, 0.6279], ["O", "4e", 0.2773, 0.2185, 0.2912], ["N", "4e", 0.3725, 0.214, 0.1014], ["N", "4e", 0.425, 0.7434, 0.8792], ["H", "4e", 0.0355, 0.0576, 0.8114], ["H", "4e", 0.0831, 0.5258, 0.8037], ["H", "4e", 0.3302, 0.7236, 0.8414], ["H", "4e", 0.4324, 0.7197, 0.0584], ["H", "4e", 0.4904, 0.7228, 0.2286], ["S", "4e", 0.1624, 0.6768, 0.0423]], "relaxed_in": "r²SCAN+rVV10", "starting_structure": "a measured one from the Crystallography Open Database"}, "ground_state": {"method": "r²SCAN+rVV10", "program": "our DFT code", "energy_above_hull_meV_per_atom": 89, "magnetic_order_without_4f_moments": "none"}, "notes_on_the_results": {"notes": ["Every transition is moved up by 0.86 eV, which makes the least direct gap 4.81 eV, as in HSE06. That is also its band gap, to within 0.02 eV.", "The transition across r²SCAN+rVV10's least direct gap, at Γ, is forbidden or nearly so: its Kane energy 2|p|²/m is under 0.01 eV. The first transition at that point whose mean Kane energy is 1 eV or more lies 0.13 eV higher.", "The polarisations' onsets lie close together: their spread, from where one reaches 1 per μm to where all do, is 0.04 eV.", "Up to 12 eV, the mean ε₂, smoothed by 0.1 eV, has peaks of 2.0 at 5.7 eV, 1.9 at 6.8 eV, 1.3 at 8.5 eV and 2.8 at 11.6 eV.", "The onsets share the error of HSE06's gap. In our tests on crystals other than halides to which it gave 4 to 6 eV, HSE06 missed 14 measured band gaps by 0.4 eV on average, nearly always too narrow, and 28 edges of absorption by as much, either way."]}, "run_times": {"this_property": ["Our DFT code, HSE06 single point with band energies (80 atoms, 9 k-points, bands at 7 k-points): 7.0 min on 32 vCPUs (AMD EPYC).", "Our DFT code, r²SCAN+rVV10 single point with independent-particle optics (80 atoms, 24 k-points, 12-point k-mesh for the optics, 393 bands, k·p interpolation between the k-points): 85 s on 16 vCPUs (AMD EPYC).", "Our DFT code, r²SCAN+rVV10 single point with independent-particle optics (80 atoms, 24 k-points, 1 k-point for the optics, 141 empty bands): 57 s on 16 vCPUs (AMD EPYC).", "Together these used 4.3 vCPU-hours."]}}